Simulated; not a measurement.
{"formula": "VCrInC", "space_group": "P-3m1", "property": "plasma frequency and Fermi velocity", "method": {"name": "r²SCAN", "program": "The DFT code and BoltzTraP2 26.3.1", "known_error": "In our tests on 28 metals, its plasma frequencies missed the measured ones by 13% in the median and were mostly too high, most of all in the magnets Fe and FeSn, at 1.7 and 2.6 times the measured."}, "notes": ["BoltzTraP2 interpolated the bands from 2224 irreducible k-points. The sums over the Fermi surface are at 300 K, without spin–orbit coupling. The plasma frequency is Drude's, unscreened. All electrons are taken to have one mean free path λ, which isn't calculated. Correlations that make electrons heavier are left out.", "These are the figures of the magnetic order that is given, and can change much with that order.", "The remaining notes are on the crystal's structure and ground state.", "r²SCAN puts the magnetic metals Cr, Fe and Co too low in energy beside many of their compounds, so one that has been made can seem unstable, most of all where that element is among its competing phases.", "r²SCAN can give a metal moments that are too large, or that the real one lacks, and can choose the wrong order."], "values": {"plasma_frequency_eV": 2.06, "rms_fermi_velocity_1e5_m_per_s": 2.78, "resistivity_times_mean_free_path_1e-16_ohm_m2": 36.9, "lowest_plasma_frequency_eV": 0.8, "highest_plasma_frequency_eV": 2.46, "resistivity_times_mean_free_path_along_best_axis_1e-16_ohm_m2": 26.0, "resistivity_times_mean_free_path_along_worst_axis_1e-16_ohm_m2": 234}, "structure": {"cell": {"a": 3.05, "c": 13.397}, "sites": [["V", "2d", "1/3", "2/3", 0.0764], ["Cr", "2d", "1/3", "2/3", 0.4258], ["In", "2d", "1/3", "2/3", 0.7497], ["C", "1a", 0, 0, 0], ["C", "1b", 0, 0, 0.5]], "relaxed_in": "r²SCAN", "starting_structure": "a calculated one from the Open Quantum Materials Database"}, "ground_state": {"method": "r²SCAN", "program": "dft", "energy_above_hull_meV_per_atom": 71, "magnetic_order": "antiferromagnetic"}, "notes_on_the_results": {"notes": ["The plasma frequency is 2.46 eV in the ab plane and 0.80 along c, with a root mean square of 2.06. On their own k-mesh, these sums have 0.28 states per eV and atom at the Fermi level.", "The resistivity times λ is 26.0 × 10⁻¹⁶ Ω m² in the ab plane and 234 along c, with a harmonic mean of 36.9."]}, "run_times": {"this_property": ["r²SCAN single point with band energies, 10 runs (16 atoms, 512 k-points, spin-polarised): from 23 s (bands at 48 k-points) to 68 s (bands at 556 k-points) on 16 vCPUs, summing to 7.3 min.", "BoltzTraP2, band interpolation and Boltzmann transport, 4 runs (16 atoms, 22 bands): from 4 s (48 irreducible k-points) to 44 s (2,224 irreducible k-points) on 4 vCPUs (AMD EPYC), summing to 60 s.", "Together these used 2.0 vCPU-hours."]}}